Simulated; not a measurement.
{"formula": "Cd2SiO4", "space_group": "Fddd", "property": "relaxed structure and ground state", "method": {"name": "PBE", "program": "dft", "in_general": "The crystal is relaxed with density functional theory in a plane-wave PAW code, using PBE, a GGA functional, with spin. DFT starts from a learned potential's guess (PET-MAD or PET-OMat) where that lies near the starting structure, and from the starting structure too where the guess goes far. A few collinear magnetic orders are tried wherever a moment survives, and the relaxation keeps the starting symmetry unless such an order lowers it. All this is at 0 K, for perfectly ordered crystals, without zero-point energy, spin–orbit coupling, a Hubbard U or long-range dispersion forces."}, "structure": {"origin_choice": 2, "cell": {"a": 6.106, "b": 10.017, "c": 11.934}, "sites": [["Cd", "16f", 0.125, 0.4385, 0.125], ["Si", "8a", 0.125, 0.125, 0.125], ["O", "32h", 0.0296, 0.2718, 0.4492]], "relaxed_in": "PBE", "starting_structure": "a calculated one from the Materials Project", "before_relaxation": {"space_group": "Fddd", "origin_choice": 2, "cell": {"a": 6.018, "b": 9.836, "c": 11.923}, "sites": [["Cd", "16f", 0.125, 0.4408, 0.125], ["Si", "8a", 0.125, 0.125, 0.125], ["O", "32h", 0.0307, 0.2712, 0.4487]]}}, "values": {"volume_Å3_per_atom": 13.04, "density_g_per_cm3": 5.77, "formation_energy_eV_per_atom": -1.819, "band_gap_eV": 1.51, "least_direct_gap_eV": 1.61, "magnetic_order": "none"}, "notes_on_the_results": {"notes": ["Relaxed Cd₂SiO₄: space group Fddd, 14 atoms in the primitive cell, 13.04 Å³ per atom, 5.77 g/cm³", "Neighbours: Cd has 6 O (2 at 2.21, 2 at 2.43 and 2 at 2.47 Å) [distorted CdO₆ trigonal prism]. Si has 4 O at 1.66 Å [SiO₄ tetrahedron, angles 103 to 115°]. O has 1 Si at 1.66 Å and 3 Cd (1 at 2.21, 1 at 2.43 and 1 at 2.47 Å). The shortest Cd–Si distance is 3.14 Å and Cd–Cd 3.31 Å.", "Formation energy: −1.819 eV per atom, from hcp Cd (space group P6_3/mmc), Si (space group Fd-3m) and O₂ molecules.", "Magnetism: no moments survive from a start with parallel spins.", "Band gap (PBE): 1.51 eV, indirect, from a point near k = (0, 0, 0.67) to Γ. The least direct gap is 1.61 eV, at Γ. Here k is in the reciprocal axes of the conventional cell."]}, "run_times": {"this_calculation": ["PBE single point, 2 runs (14 atoms): 8 s (63 k-points, spin-polarised) and 11 s (192 k-points) on 4 vCPUs (Intel Xeon).", "PBE relaxation (14 atoms, 63 k-points, 7 steps): 10 s on 4 vCPUs (Intel Xeon).", "PBE single point with band energies, 2 runs (14 atoms, 63 k-points): 6 s (bands at 12 k-points) and 7 s (bands at 89 k-points) on 4 vCPUs.", "Together these used 2.8 vCPU-minutes."]}}